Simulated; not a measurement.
{"formula": "ErPdSb", "space_group": "F-43m", "property": "relaxed structure and ground state", "method": {"name": "vdW-DF3-opt2", "program": "VASP 6.6.1", "in_general": "The crystal is relaxed with density functional theory in VASP, a plane-wave PAW code, using vdW-DF3-opt2, a nonlocal van der Waals functional, with spin. DFT starts from a learned potential's guess (PET-MAD or PET-OMat) where that lies near the starting structure, and from the starting structure too where the guess goes far. A few collinear magnetic orders are tried wherever a moment survives, and the relaxation keeps the starting symmetry unless such an order lowers it. All this is at 0 K, for perfectly ordered crystals, without zero-point energy, spin–orbit coupling or a Hubbard U. VASP gives the energies, forces and stresses, and our own optimiser moves the atoms and the cell, with the stress corrected for the finite cutoff.", "caveats": ["Holding 4f in the core can leave false steps in formation energy against La and Lu, which keep it in the valence. We haven't measured them in vdW-DF3-opt2. A frozen 4f shell overstates the lanthanides' contraction. In our r²SCAN tests against measured cells, insulators' volumes were typically 2% too large with Pr or Nd and 1 to 2% too small with Dy to Tm, against 0.5% too large with Y, La or Lu.", "Our PAW files hold the 4f electrons of Er in the core, as those of a trivalent ion, so its 4f moments and levels are left out unless a method treats that shell by name."]}, "notes": ["Er is calculated as trivalent, with its 4f electrons held in the core, so their moment and levels are left out.", "Holding 4f in the core can leave false steps in formation energy against La and Lu, which keep it in the valence. We haven't measured them in vdW-DF3-opt2. A frozen 4f shell overstates the lanthanides' contraction. In our r²SCAN tests against measured cells, insulators' volumes were typically 2% too large with Pr or Nd and 1 to 2% too small with Dy to Tm, against 0.5% too large with Y, La or Lu."], "values": {"volume_Å3_per_atom": 22.96, "density_g_per_cm3": 9.53, "formation_energy_eV_per_atom": -1.113, "band_gap_eV": 0.2, "least_direct_gap_eV": 0.81, "magnetic_order_without_4f_moments": "none"}, "structure": {"cell": {"a": 6.507}, "sites": [["Er", "4a", 0, 0, 0], ["Pd", "4c", 0.25, 0.25, 0.25], ["Sb", "4b", 0.5, 0.5, 0.5]], "relaxed_in": "vdW-DF3-opt2", "starting_structure": "a calculated one from the Materials Project", "before_relaxation": {"space_group": "F-43m", "cell": {"a": 6.524}, "sites": [["Er", "4a", 0, 0, 0], ["Pd", "4c", 0.25, 0.25, 0.25], ["Sb", "4b", 0.5, 0.5, 0.5]]}}, "notes_on_the_results": {"notes": ["Relaxed ErPdSb: space group F-43m, 3 atoms in the primitive cell, 22.96 Å³ per atom, 9.53 g/cm³", "Neighbours: Er has 4 Pd at 2.82 Å and 6 Sb at 3.25 Å. Pd has 4 Sb at 2.82 Å and 4 Er at 2.82 Å. Sb has 4 Pd at 2.82 Å and 6 Er at 3.25 Å.", "Formation energy: −1.113 eV per atom, from hcp Er (space group P6_3/mmc), fcc Pd (space group Fm-3m, ferromagnetic in vdW-DF3-opt2, unlike the real metal) and rhombohedral Sb (space group R-3m).", "Magnetism: no moments survive from a start with parallel spins. Er's 4f moment is left out, since its 4f electrons are held in the core.", "Band gap (vdW-DF3-opt2): 0.20 eV, indirect, from Γ to X. The least direct gap is 0.81 eV, at a point near k = (0.04, 0.04, 0). Here k is in the reciprocal axes of the conventional cell."]}, "run_times": {"this_calculation": ["VASP, vdW-DF3-opt2 single point, 3 runs (3 atoms): from 12 s (7×7×7 k-mesh) to 24 s (8×8×8 k-mesh) on 16 vCPUs (AMD EPYC), summing to 52 s.", "The learned potential PET-OMat, finite-difference Hessian to precondition DFT's relaxation (3 atoms): 13 s on 4 vCPUs (AMD EPYC).", "VASP, vdW-DF3-opt2 relaxation (3 atoms, 5×5×5 k-mesh, 3 steps): 38 s on 16 vCPUs (AMD EPYC).", "VASP, vdW-DF3-opt2 single point with band energies (3 atoms, 7×7×7 k-mesh, bands at 115 k-points): 56 s on 16 vCPUs (AMD EPYC).", "Together these used 40 vCPU-minutes."]}}